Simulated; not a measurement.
{"title": "First ligand exchange, on amorphous Ta₂O₅ with 4.7 OH per nm²: AlCl₃ monomer binds at O–H and loses Cl as HCl", "sort": "first ligand exchange", "process": "Steps of this sort occur in a precursor's half-cycle of atomic layer deposition. These molecules and this surface are one of many combinations that were calculated for comparison, and need not be a working process.", "equation": "O–H* + AlCl₃ → O–AlCl₂* + HCl", "notation": "A star marks what is bound to the surface. AlCl₃ arrives as a monomer. Such compounds can form dimers or chains, and the energies leave out what it takes to part those.", "surface": "amorphous Ta₂O₅ with 4.7 OH per nm²", "molecules": ["AlCl₃, aluminium trichloride", "HCl, hydrogen chloride"], "series": [{"series": "on several surfaces: AlCl₃ monomer binds at X–H and loses Cl as HCl", "what_changes": "the surface", "here": "amorphous Ta₂O₅ with 4.7 OH per nm²"}, {"series": "on amorphous Ta₂O₅ with 4.7 OH per nm²: AlL₃ binds at O–H and loses L as HL", "what_changes": "the ligand L", "here": "Cl (monomer)"}, {"series": "on amorphous Ta₂O₅ with 4.7 OH per nm²: AlCl₃ monomer loses one Cl after another, the first as it arrives from the gas", "what_changes": "the number of ligands already lost", "here": 0}], "method": {"slab": "The slab was cut from a glass that the learned potential PET-MAD-S 1.6 quenched from the melt, and that r²SCAN+rVV10 relaxed to zero stress. Its lower part is held, and carries three split water molecules. That potential placed the water, and annealed the slab, and r²SCAN+rVV10 then chose among several forms. This is one patch of 1.3 nm² of one glass, whose sites differ from each other and from other patches'. For this record DFT relaxed all but the 49 held atoms of the slab's 102 (Ta₂₄H₁₂O₆₆), in a periodic cell of 11.13 by 11.42 Å at 92° (1.27 nm²) that is 27.5 Å high.", "dft": "Plane-wave PAW DFT in our DFT code, with a cutoff of 540 eV (around which the plane waves fade out), the Γ point alone, Gaussian smearing of 0.01 eV and a dipole correction. Each gas is one molecule in a box, at the same cutoff. Structures were converged on r²SCAN+rVV10's own forces, to 0.03 eV/Å unless a doubt says otherwise, by our optimiser, in which a learned potential only chooses the next point. Each energy is then a single point with a search for lower electronic states, magnetic ones included. The values in HSE06-D3(BJ), rev-vdW-DF2, RPBE and ωB97M-V are such single points on r²SCAN+rVV10's structures, and not those methods' own minima or saddles. RPBE has no dispersion term, so can put a state that dispersion binds, as it does a large adsorbed molecule, far too high.", "search": "Paths were searched with the potential PET-MAD (PET-MAD-S 1.6, learned from r²SCAN without spin), with D3(BJ) added. From 32 choices of reacting atoms it relaxed 198 poses with the bonds half made, tried to climb from 37 of them to saddles, and drove the bonds from 20 other starts, and found 21 paths, repeats included. The choices were of these sorts: at an OH bonded to one Ta, with that group's own hydrogen; at an OH bonded to two Ta, with that group's own hydrogen; at an OH bonded to one Ta, with the proton of a neighbour, an OH bonded to one Ta; at an OH bonded to one Ta, with the proton of a neighbour, an OH bonded to two Ta; at an OH bonded to two Ta, with the proton of a neighbour, an OH bonded to one Ta; at an OH bonded to two Ta, with that group's own hydrogen, from a start that also touches an O atom bonded to two Ta; at an OH bonded to two Ta, with that group's own hydrogen, from a start that also touches an OH bonded to one Ta; at an OH bonded to one Ta, with that group's own hydrogen, from a start that also touches an OH bonded to two Ta; and 1 more. A second learned potential made 178 further searches for saddles and relaxed 200 poses of the adsorbed gas. The path that is given began as the second potential's proposal. 4 of the lowest paths were then tried in DFT. The record gives one that runs downhill from the gas if there is one, and otherwise the lowest, preferring those without side reactions. Each saddle has a negative curvature in DFT, and was followed down on both sides. A lower path, or another reaction altogether, may exist. Any barrier between the gas and the path's start wasn't searched for in DFT.", "zero_point_terms": "They are harmonic, from the vibrations of 11 atoms at and around the reacting bonds, with all the others held. Each is for r²SCAN+rVV10's own states, and needn't suit a method whose value is between others.", "warnings": "The optimiser's points go through the program's interface for dynamics, which can warn of a trajectory's energy whenever the search jumps to an unrelated structure. A real change of electronic state at a given structure shows against its single point, and is then listed as a doubt."}, "known_errors": ["This sort of step missed our check against measurements. Against 4 measured apparent activation energies, of silanes with silica's OH and of water with Al–CH₃, with zero-point terms added, r²SCAN+rVV10 was off by 0.27 eV on average (31% of their mean size), and too low in 2. On the same structures the error was 0.26 eV (30%) in HSE06-D3(BJ), 0.28 eV (33%) in rev-vdW-DF2, 0.48 eV (56%) in RPBE. Of 5 differences over 0.3 eV between those cases, r²SCAN+rVV10 had the right sign in 3, and was off by 0.45 eV (55%) on average. One reference was measured in supercritical CO₂, and one is our slope through two measured rates. No barrier of a metal precursor, or on a nitride, was checked. As a rough test of energies, one molecule's ligand exchanges in r²SCAN+rVV10 released this share of a whole cycle's measured heat, which includes the film's condensation: 72% for Al₂O₃.", "In 97 random steps of this kind, searched with one potential, a second search with twice the tries found a path more than 0.1 eV lower, or one with no barrier, in 16, where barriers averaged 0.9 eV. Three slower ones hadn't ended, and neither search can find a mechanism that wasn't among its routes.", "On our structures, mostly of non-metals, VASP's single points repeated 133 of r²SCAN+rVV10's barriers to 0.008 eV on average (1% of their mean size), and 159 reaction energies to 0.012 eV (1%). A finer k-mesh moved such values by under 0.01 eV on average (under 1%), and by 0.17 eV at most.", "Energies are electronic ones, extrapolated to no smearing, with no zero-point, thermal or entropy terms and no spin–orbit coupling. They hold for this slab and coverage, and the slab's size wasn't varied for this case."], "doubts": ["Some of these results are doubtful; see the notes after them."], "reacting_bonds": {"site_and_mechanism": "at an OH bonded to one Ta, with that group's own hydrogen, from a start that also touches an O atom bonded to two Ta (as the search began, since a pair that it drew together doesn't meet on the path)", "bonds_to_form": ["H98–Cl105", "Al103–O97"], "bonds_to_break": ["O97–H98"], "pairs_that_the_search_drew_together": ["Al103–O81"], "bonds_free_to_break_or_stay": ["Al103–Cl105"]}, "outcome": "Two saddles were found on the path.", "values": [{"quantity": "barrier", "definition": "The energy of saddle 1 less that of the adsorbed complex. It's the path's largest rise from a minimum to a later saddle. The path itself starts 0.42 eV above the latter, and no barrier between those two was calculated.", "eV": {"r²SCAN+rVV10": 1.19, "HSE06-D3(BJ)": 1.16, "rev-vdW-DF2": 1.18, "RPBE": 1.13, "ωB97M-V": 1.18}, "agreement": "The slab's 4 methods with dispersion span 0.03 eV, or 3% of r²SCAN+rVV10's value.", "zero_point_term_to_add_eV": {"r²SCAN+rVV10": -0.04}}, {"quantity": "saddle's energy from the gas", "definition": "The energy of saddle 1 less that of the reactants apart. It's negative where the saddle lies below the gas's level.", "eV": {"r²SCAN+rVV10": -1.71, "HSE06-D3(BJ)": -1.86, "rev-vdW-DF2": -1.47, "RPBE": -0.63, "ωB97M-V": -1.73}, "agreement": "The slab's 4 methods with dispersion agree on the sign, and span 0.39 eV, or 23% of r²SCAN+rVV10's value. RPBE, without dispersion, has the same sign as r²SCAN+rVV10.", "zero_point_term_to_add_eV": {"r²SCAN+rVV10": 0.04}}, {"quantity": "reverse barrier, out of an earlier well", "definition": "The energy of saddle 1 less that of intermediate 2. It's the largest such rise on the way back from the path's end. Intermediate 2 comes before the step's own change is complete, and from the path's end back to it the largest rise is only 0.02 eV in r²SCAN+rVV10.", "eV": {"r²SCAN+rVV10": 0.59, "HSE06-D3(BJ)": 0.59, "rev-vdW-DF2": 0.57, "RPBE": 0.51, "ωB97M-V": 0.46}, "agreement": "The slab's 4 methods with dispersion span 0.13 eV, or 22% of r²SCAN+rVV10's value.", "zero_point_term_to_add_eV": {"r²SCAN+rVV10": 0.01}}, {"quantity": "adsorption energy", "definition": "The energy of the adsorbed complex less that of the reactants apart. It's negative where the gas binds. The value includes a change of the surface's own, in which O100–H101 parted. Only places near the reacting sites were searched.", "eV": {"r²SCAN+rVV10": -2.9, "HSE06-D3(BJ)": -3.02, "rev-vdW-DF2": -2.66, "RPBE": -1.76, "ωB97M-V": -2.92}, "agreement": "The slab's 4 methods with dispersion agree on the sign, and span 0.36 eV, or 12% of r²SCAN+rVV10's value. RPBE, without dispersion, has the same sign as r²SCAN+rVV10.", "zero_point_term_to_add_eV": {"r²SCAN+rVV10": 0.08}}, {"quantity": "reaction energy", "definition": "The energy of the products apart less that of the reactants apart. It's negative where the step releases energy. The surface after was relaxed from this path's end, and may not be in its lowest form.", "eV": {"r²SCAN+rVV10": -1.73, "HSE06-D3(BJ)": -1.84, "rev-vdW-DF2": -1.57, "RPBE": -1.14, "ωB97M-V": -1.77}, "agreement": "The slab's 4 methods with dispersion agree on the sign, and span 0.27 eV, or 16% of r²SCAN+rVV10's value. RPBE, without dispersion, has the same sign as r²SCAN+rVV10.", "zero_point_term_to_add_eV": {"r²SCAN+rVV10": -0.08}}, {"quantity": "reaction energy to the lowest product found", "definition": "The same equation's energy, to the lowest product of a separate search over sites and conformers, which a learned potential proposed and DFT relaxed. No path to that product was calculated. This case's series take this value. Its route or site, before it relaxed: at an OH bonded to two Ta, with that group's own hydrogen, from a start that also touches an OH bonded to one Ta. In it O84 is bonded to Al103, Ta77 and Ta83; O94 is bonded to H95, Al103 and Ta77; Al103 is bonded to O100, O94, O84, Cl105 and Cl106.", "eV": {"r²SCAN+rVV10": -2.06, "HSE06-D3(BJ)": -2.15, "rev-vdW-DF2": -1.87, "RPBE": -1.3, "ωB97M-V": -2.06}, "agreement": "The slab's 4 methods with dispersion agree on the sign, and span 0.28 eV, or 14% of r²SCAN+rVV10's value. RPBE, without dispersion, has the same sign as r²SCAN+rVV10."}, {"quantity": "reaction energy before anything leaves", "definition": "The energy of the path's end less that of the reactants apart.", "eV": {"r²SCAN+rVV10": -2.24, "HSE06-D3(BJ)": -2.38, "rev-vdW-DF2": -2.02, "RPBE": -1.13, "ωB97M-V": -2.2}, "agreement": "The slab's 4 methods with dispersion agree on the sign, and span 0.36 eV, or 16% of r²SCAN+rVV10's value. RPBE, without dispersion, has the same sign as r²SCAN+rVV10.", "zero_point_term_to_add_eV": {"r²SCAN+rVV10": -0.03}}, {"quantity": "desorption energy of what leaves", "definition": "The energy of the products apart less that of the path's end. It includes the surface's relaxation afterwards, and no barrier to it was searched for.", "eV": {"r²SCAN+rVV10": 0.51, "HSE06-D3(BJ)": 0.54, "rev-vdW-DF2": 0.44, "RPBE": -0.01, "ωB97M-V": 0.44}, "agreement": "The slab's 4 methods with dispersion agree on the sign, and span 0.10 eV, or 20% of r²SCAN+rVV10's value.", "zero_point_term_to_add_eV": {"r²SCAN+rVV10": -0.05}}], "rate_constants": {"about": "log₁₀ of rates in s⁻¹ over one saddle at one site, by harmonic transition-state theory. Each takes its method's energies, and r²SCAN+rVV10's quantum vibrations of the atoms that the zero-point terms cover, with those under 50 cm⁻¹ raised to that. The spread is that of the methods with dispersion. It isn't the whole error, since tunnelling, other paths, anharmonic motion and the other atoms' entropy are left out. None is given where a barrier is too low for the theory, or from a molecule that the method binds by under 3kT. They haven't been checked against measurements, and aren't rates of growth or etching.", "tables": [{"of": "From the adsorbed complex over saddle 1. The molecule can desorb instead, so this doesn't rank gases by how readily they react.", "rates": [{"celsius": 100, "log10_per_second": {"r²SCAN+rVV10": -3.0, "HSE06-D3(BJ)": -2.6, "rev-vdW-DF2": -2.9, "RPBE": -2.2, "ωB97M-V": -3.0}, "spread_in_decades": 0.4}, {"celsius": 200, "log10_per_second": {"r²SCAN+rVV10": 0.3, "HSE06-D3(BJ)": 0.6, "rev-vdW-DF2": 0.3, "RPBE": 0.9, "ωB97M-V": 0.3}, "spread_in_decades": 0.3}, {"celsius": 300, "log10_per_second": {"r²SCAN+rVV10": 2.4, "HSE06-D3(BJ)": 2.7, "rev-vdW-DF2": 2.5, "RPBE": 3.0, "ωB97M-V": 2.5}, "spread_in_decades": 0.3}, {"celsius": 400, "log10_per_second": {"r²SCAN+rVV10": 4.0, "HSE06-D3(BJ)": 4.2, "rev-vdW-DF2": 4.0, "RPBE": 4.4, "ωB97M-V": 4.0}, "spread_in_decades": 0.2}]}, {"of": "Backwards from intermediate 2 over saddle 1.", "rates": [{"celsius": 100, "log10_per_second": {"r²SCAN+rVV10": 4.5, "HSE06-D3(BJ)": 4.5, "rev-vdW-DF2": 4.7, "RPBE": null, "ωB97M-V": 6.2}, "spread_in_decades": 1.7}, {"celsius": 200, "log10_per_second": {"r²SCAN+rVV10": 6.3, "HSE06-D3(BJ)": 6.3, "rev-vdW-DF2": 6.5, "RPBE": null, "ωB97M-V": 7.6}, "spread_in_decades": 1.3}, {"celsius": 300, "log10_per_second": {"r²SCAN+rVV10": 7.5, "HSE06-D3(BJ)": 7.5, "rev-vdW-DF2": 7.6, "RPBE": null, "ωB97M-V": 8.5}, "spread_in_decades": 1.0}, {"celsius": 400, "log10_per_second": {"r²SCAN+rVV10": 8.3, "HSE06-D3(BJ)": 8.3, "rev-vdW-DF2": 8.4, "RPBE": null, "ωB97M-V": 9.2}, "spread_in_decades": 0.9}]}]}, "notes": ["Where two minima follow each other on the path, the saddle between them wasn't located. They can differ in conformation or in bonding."], "states": {"about": "All of these are r²SCAN+rVV10's, unless a key names another method. An atom's number is its place in the cell, and a bonded neighbour is any atom within about 1.3 times the sum of the covalent radii, which at a saddle can be a mere contact. Energies count from the surface before the step, with any arriving gas far away. An imaginary wavenumber is from DFT's curvature along a direction that the optimiser's model gave, so its size is a lower limit. Stiff vibrations are the harmonic ones above 1300 cm⁻¹, of the atoms around the reacting bonds alone. A slab's gap and edges are those of the whole thin slab at its k-points, surface states and underside included, so they aren't the material's own. Where a molecule has no bound empty level, its LUMO is a state of its box. The dipole is the whole cell's, and is positive where its positive end is on top.", "in_order": [{"state": "the surface before the step", "is": "a minimum", "lengths_Å": {"O97–H98": 0.96}, "stiff_vibrations_per_cm": [3521, 3850], "bonded_neighbours_Å": {"O81": "Ta74 1.86, Ta76 2.01", "O97": "H98 0.96, Ta76 1.98", "H98": "O97 0.96"}, "bader_charges_e": {"O81": -1.19, "O97": -1.21, "H98": 0.58}, "gap_eV": {"r²SCAN+rVV10": 3.77, "HSE06-D3(BJ)": 4.87}, "band_edges_from_the_vacuum_eV": {"r²SCAN+rVV10": {"highest_filled": -6.63, "lowest_empty": -2.87}, "HSE06-D3(BJ)": {"highest_filled": -7.41, "lowest_empty": -2.54}}, "dipole_e_Å": 0.37}, {"state": "the arriving gas", "is": "a molecule of AlCl₃", "lengths_Å": {"Al103–Cl105": 2.07}, "bonded_neighbours_Å": {"Al103": "Cl105 2.07, Cl106 2.07, Cl104 2.07", "Cl105": "Al103 2.07"}, "bader_charges_e": {"Al103": 2.44, "Cl105": -0.81}, "homo_lumo_gap_eV": {"r²SCAN+rVV10": 6.51, "HSE06-D3(BJ)": 7.14}}, {"state": "the adsorbed complex", "is": "a minimum off the path, the lowest that was found with the gas whole, which may lie at another site", "energy_eV": -2.9, "lengths_Å": {"Al103–Cl105": 2.12, "Al103–O100": 1.74, "Al103–Ta83": 3.4}, "stiff_vibrations_per_cm": [1640, 3496, 3654], "bonded_neighbours_Å": {"Ta83": "O100 1.85, O70 1.91, O80 1.92, O73 2.02, O64 2.08, O84 2.18", "O100": "Al103 1.74, Ta83 1.85", "Al103": "O100 1.74, Cl105 2.12, Cl104 2.15, Cl106 2.19", "Cl105": "Al103 2.12"}, "bader_charges_e": {"Ta83": 3.06, "O100": -1.35, "Al103": 2.51, "Cl105": -0.83, "sum over the atoms from the gas": 0.03}, "gap_eV": {"r²SCAN+rVV10": 3.65, "HSE06-D3(BJ)": 4.6}, "dipole_e_Å": -0.69, "other_bonds_since_the_reactants": "Ta62–O84, O97–H101 and O100–Al103 formed, and O100–H101 parted"}, {"state": "the path's start", "is": "a minimum", "energy_eV": -2.48, "lengths_Å": {"H98–Cl105": 3.02, "Al103–O97": 3.73, "O97–H98": 0.96, "Al103–O81": 3.83, "Al103–Cl105": 2.14}, "other_bonds_since_the_reactants": "O100–Al103 formed"}, {"state": "saddle 1", "is": "a saddle", "energy_eV": -1.71, "lengths_Å": {"H98–Cl105": 2.32, "Al103–O97": 2.64, "O97–H98": 0.97, "Al103–O81": 3.25, "Al103–Cl105": 2.21}, "angles_deg": {"O97–H98–Cl105": 119, "Al103–Cl105–H98": 77, "H98–O97–Al103": 90, "Cl105–Al103–O97": 73}, "imaginary_wavenumber_per_cm": 119, "stiff_vibrations_per_cm": [3674, 3708], "bonded_neighbours_Å": {"O81": "Ta74 1.86, Ta76 1.97", "O97": "H98 0.97, Ta76 1.97", "H98": "O97 0.97", "Al103": "O100 1.87, Cl106 2.15, Cl104 2.16, Cl105 2.21", "Cl105": "Al103 2.21"}, "bader_charges_e": {"O81": -1.18, "O97": -1.24, "H98": 0.6, "Al103": 2.51, "Cl105": -0.82}, "gap_eV": {"r²SCAN+rVV10": 3.32, "HSE06-D3(BJ)": 4.28}, "dipole_e_Å": -0.64, "other_bonds_since_the_reactants": "O100–Al103 formed"}, {"state": "intermediate 1", "is": "a minimum", "energy_eV": -2.17, "lengths_Å": {"H98–Cl105": 2.25, "Al103–O97": 1.87, "O97–H98": 0.98, "Al103–O81": 3.18, "Al103–Cl105": 2.37}, "other_bonds_since_the_reactants": "O100–Al103 formed"}, {"state": "intermediate 2", "is": "a minimum", "energy_eV": -2.3, "lengths_Å": {"H98–Cl105": 1.81, "Al103–O97": 1.79, "O97–H98": 1.05, "Al103–O81": 3.64, "Al103–Cl105": 3.69}, "stiff_vibrations_per_cm": [2244, 3788], "bonded_neighbours_Å": {"O81": "Ta74 1.86, Ta76 1.99", "O97": "H98 1.05, Al103 1.79, Ta76 2.07", "H98": "O97 1.05", "Al103": "O97 1.79, O100 1.83, Cl104 2.11, Cl106 2.11", "Cl105": "none"}, "bader_charges_e": {"O81": -1.18, "O97": -1.42, "H98": 0.61, "Al103": 2.53, "Cl105": -0.72}, "gap_eV": {"r²SCAN+rVV10": 2.28, "HSE06-D3(BJ)": 3.18}, "dipole_e_Å": -0.76, "other_bonds_since_the_reactants": "O100–Al103 formed"}, {"state": "saddle 2", "is": "a saddle", "energy_eV": -2.22, "lengths_Å": {"H98–Cl105": 1.45, "Al103–O97": 1.77, "O97–H98": 1.35, "Al103–O81": 3.61, "Al103–Cl105": 3.62}, "angles_deg": {"O97–H98–Cl105": 176, "Al103–Cl105–H98": 31, "H98–O97–Al103": 105, "Cl105–Al103–O97": 49}, "imaginary_wavenumber_per_cm": 208, "stiff_vibrations_per_cm": [3799], "bonded_neighbours_Å": {"O81": "Ta74 1.86, Ta76 2.00", "O97": "Al103 1.77, Ta76 1.97", "H98": "Cl105 1.45", "Al103": "O97 1.77, O100 1.83, Cl104 2.11, Cl106 2.12", "Cl105": "H98 1.45"}, "bader_charges_e": {"O81": -1.18, "O97": -1.39, "H98": 0.49, "Al103": 2.53, "Cl105": -0.59}, "gap_eV": {"r²SCAN+rVV10": 3.29, "HSE06-D3(BJ)": 4.26}, "dipole_e_Å": -0.56, "other_bonds_since_the_reactants": "O100–Al103 formed"}, {"state": "the path's end", "is": "a minimum", "energy_eV": -2.24, "lengths_Å": {"H98–Cl105": 1.34, "Al103–O97": 1.75, "O97–H98": 1.66, "Al103–O81": 3.6, "Al103–Cl105": 3.76}, "stiff_vibrations_per_cm": [2174, 3810], "bonded_neighbours_Å": {"O81": "Ta74 1.86, Ta76 2.00", "O97": "Al103 1.75, Ta76 1.92", "H98": "Cl105 1.34", "Al103": "O97 1.75, O100 1.83, Cl104 2.12, Cl106 2.13", "Cl105": "H98 1.34"}, "bader_charges_e": {"O81": -1.18, "O97": -1.38, "H98": 0.41, "Al103": 2.53, "Cl105": -0.46}, "gap_eV": {"r²SCAN+rVV10": 3.53, "HSE06-D3(BJ)": 4.5}, "dipole_e_Å": -0.43, "other_bonds_since_the_reactants": "O100–Al103 formed"}, {"state": "the surface after the step", "is": "a minimum", "lengths_Å": {"Al103–O97": 1.73, "Al103–O81": 3.6}, "stiff_vibrations_per_cm": [3822], "bonded_neighbours_Å": {"O81": "Ta74 1.86, Ta76 2.00", "O97": "Al103 1.73, Ta76 1.86", "Al103": "O97 1.73, O100 1.83, Cl104 2.12, Cl106 2.14"}, "bader_charges_e": {"O81": -1.18, "O97": -1.35, "Al103": 2.53}, "gap_eV": {"r²SCAN+rVV10": 3.68, "HSE06-D3(BJ)": 4.66}, "band_edges_from_the_vacuum_eV": {"r²SCAN+rVV10": {"highest_filled": -7.42, "lowest_empty": -3.74}, "HSE06-D3(BJ)": {"highest_filled": -8.07, "lowest_empty": -3.41}}, "dipole_e_Å": -0.26, "other_bonds_since_the_reactants": "O100–Al103 formed"}, {"state": "the leaving gas", "is": "a molecule of HCl", "lengths_Å": {"H98–Cl105": 1.28}, "stiff_vibrations_per_cm": [2973], "bonded_neighbours_Å": {"H98": "Cl105 1.28", "Cl105": "H98 1.28"}, "bader_charges_e": {"H98": 0.29, "Cl105": -0.29}, "homo_lumo_gap_eV": {"r²SCAN+rVV10": 7.77, "HSE06-D3(BJ)": 8.29}}]}, "structures": {"about": "Positions in Å of the reacting groups and the atoms that hold them, with the vacuum along +z. The slab is periodic in its plane, so two bonded atoms may be printed a cell apart. The minima and saddles are r²SCAN+rVV10's.", "the path's start": "Ta74 -1.49 7.01 14.10; Ta76 1.73 5.81 14.00; O81 0.14 6.62 14.91; O97 2.32 5.40 15.86; H98 1.73 5.02 16.52; O100 3.02 7.80 16.65; Al103 1.81 8.57 17.75; Cl104 2.96 9.91 18.95; Cl105 0.94 6.90 18.75; Cl106 0.28 9.64 16.69", "saddle 1": "Ta74 -1.51 7.00 14.08; Ta76 1.71 5.80 14.02; O81 0.11 6.58 14.88; O97 2.28 5.38 15.86; H98 1.76 4.73 16.36; O100 3.26 7.82 16.83; Al103 1.68 7.23 17.65; Cl104 2.56 7.55 19.60; Cl105 0.40 5.48 18.08; Cl106 0.32 8.79 17.05", "saddle 2": "Ta74 -1.50 7.01 14.09; Ta76 1.70 5.78 14.06; O81 0.14 6.70 14.91; O97 2.14 5.24 15.90; H98 1.39 4.24 16.41; O100 3.25 7.78 16.81; Al103 2.76 6.09 17.32; Cl104 4.51 5.15 18.06; Cl105 0.62 3.18 17.05; Cl106 1.25 6.53 18.74", "the path's end": "Ta74 -1.50 7.01 14.09; Ta76 1.71 5.78 14.07; O81 0.13 6.68 14.92; O97 2.22 5.26 15.85; H98 1.37 3.96 16.45; O100 3.25 7.79 16.80; Al103 2.78 6.09 17.29; Cl104 4.51 5.17 18.10; Cl105 0.73 2.94 17.03; Cl106 1.19 6.43 18.66"}, "notes_on_the_results": {"doubts": ["The path's start lies 0.42 eV above the adsorbed complex. No path up to it was converged, so a higher saddle may lie there. Or a much easier way may start from that complex.", "By the adsorbed complex, O100–H101 parted too. The equation doesn't show that, and the energies include it."]}, "run_times": ["search for the step's paths with the learned potential PET-MAD and D3(BJ) (106 atoms): 4,486 s on 16 vCPUs (AMD EPYC).", "first guesses at the step's saddles with the learned potential PET-MAD and D3(BJ) (106 atoms): 407 s on 16 vCPUs (AMD EPYC).", "searches for saddles and their ends with a learned potential, and not DFT, 3 runs (106 atoms): 29 to 248 s each on one shared H100.", "turning groups about their bonds, with no energies: 3 s on 4 vCPUs (AMD EPYC).", "relaxations with a learned potential, and not DFT, 2 runs (104 to 106 atoms): 42 to 50 s each on one shared H100.", "checks of the proposed structures with the learned potential PET-MAD and D3(BJ), 2 runs (106 atoms): 69 to 384 s each on 8 vCPUs (AMD EPYC).", "r²SCAN+rVV10 relaxation in our DFT code, with the learned potential PET-MAD choosing the steps, 11 runs (102 to 106 atoms): 51 to 478 s each on 16 vCPUs (AMD EPYC, Intel Xeon).", "r²SCAN+rVV10 single point in our DFT code, with a search for lower electronic states, 17 runs (102 to 106 atoms): 83 to 381 s each on 16 vCPUs (AMD EPYC, AMD EPYC 9R45, Intel Xeon).", "r²SCAN+rVV10 relaxation of a molecule in our DFT code, with the learned potential PET-MAD choosing the steps, 2 runs (2 to 4 atoms): 16 to 49 s each on 8 vCPUs (AMD EPYC, Intel Xeon).", "r²SCAN+rVV10 single point of a molecule in our DFT code, with a search for lower electronic states, 2 runs (2 to 4 atoms): 17 to 54 s each on 8 vCPUs (AMD EPYC, Intel Xeon).", "r²SCAN+rVV10 search for saddles and their ends in our DFT code, with the learned potential PET-MAD choosing the steps (106 atoms): 5,757 s on 16 vCPUs (Intel Xeon).", "search for the lowest product with the learned potential PET-MAD and D3(BJ) (106 atoms): 373 s on 16 vCPUs (Intel Xeon).", "relaxations with the learned potential PET-MAD and D3(BJ) (104 atoms): 132 s on 16 vCPUs (AMD EPYC).", "rev-vdW-DF2 single point in our DFT code, with a search for lower electronic states, 3 runs (102 to 106 atoms): 95 to 149 s each on 16 vCPUs (Intel Xeon).", "RPBE single point in our DFT code, with a search for lower electronic states, 3 runs (102 to 106 atoms): 50 to 51 s each on 16 vCPUs (AMD EPYC, Intel Xeon).", "HSE06-D3(BJ) single point in our DFT code, with a search for lower electronic states (104 atoms): 897 s on 16 vCPUs (Intel Xeon).", "ωB97M-V single point in our DFT code, with a search for lower electronic states (104 atoms): 2,849 s on 16 vCPUs (Intel Xeon).", "rev-vdW-DF2 single point of a molecule in our DFT code, with a search for lower electronic states, 2 runs (2 to 4 atoms): 15 to 53 s each on 8 vCPUs (AMD EPYC, Intel Xeon).", "RPBE single point of a molecule in our DFT code, with a search for lower electronic states, 2 runs (2 to 4 atoms): 9 to 25 s each on 8 vCPUs (AMD EPYC, Intel Xeon).", "HSE06-D3(BJ) single point of a molecule in our DFT code, with a search for lower electronic states, 2 runs (2 to 4 atoms): 15 to 42 s each on 8 vCPUs (AMD EPYC, Intel Xeon).", "ωB97M-V single point of a molecule in our DFT code, with a search for lower electronic states, 2 runs (2 to 4 atoms): 33 to 127 s each on 8 vCPUs (AMD EPYC, Intel Xeon).", "HSE06-D3(BJ) single point in our DFT code, with a search for lower electronic states, 2 runs (102 to 106 atoms): 23 s each on one H100.", "ωB97M-V single point in our DFT code, with a search for lower electronic states, 2 runs (102 to 106 atoms): 42 to 47 s each on one H100.", "rev-vdW-DF2 single points on 5 structures in our DFT code, with a search for lower electronic states (106 atoms): 553 s on 16 vCPUs (Intel Xeon).", "RPBE single points on 5 structures in our DFT code, with a search for lower electronic states (106 atoms): 526 s on 16 vCPUs (Intel Xeon).", "HSE06-D3(BJ) single points on 5 structures in our DFT code, with a search for lower electronic states (106 atoms): 2,097 s on 16 vCPUs (AMD EPYC).", "ωB97M-V single points on 5 structures in our DFT code, with a search for lower electronic states (106 atoms): 17,567 s on 16 vCPUs (Intel Xeon).", "r²SCAN+rVV10 force constants by finite differences in our DFT code, 7 runs (102 to 106 atoms): 362 to 1,154 s each on 16 vCPUs (AMD EPYC, Intel Xeon).", "r²SCAN+rVV10 force constants by finite differences in our DFT code, 2 runs (2 to 4 atoms): 61 to 89 s each on 8 vCPUs (AMD EPYC, Intel Xeon)."]}